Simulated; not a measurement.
{"formula": "Ti4O7", "space_group": "P1", "property": "orbital make-up of the electronic states", "method": {"name": "r²SCAN+U (U = 1.4 eV on Ti), with Löwdin's projections of the states", "program": "our DFT code", "known_error": "In our tests on eleven compounds of Cr to Ni, VASP's U, which acts on other orbitals than our DFT code's, gave the d states 1 to 9 points more of the valence edge, in one made the lowest empty state another band's, and moved the d states' centre up by up to 0.4 eV and the anion's p down by up to 0.6 in the five where those were compared, while another choice of orbitals often changes a share by 10 to 60% of itself."}, "notes": ["Our DFT code projects the states on free atoms' orbitals, made orthogonal by Löwdin's method, and our own script averages over energy, so counts and shares are approximate.", "A shell's centre is the mean energy of the middle 80% of its filled states, over all its element's atoms, and its marks are the means around their 10% and 90% points. Its count includes its share of the bonds, so a formally empty shell has one too.", "What a shell has below the lowest energy that is counted, as in the 2s bands of N, O and F, is left out, so its count can be short.", "Energies are from the valence-band top, and states are counted down to −12 eV. A shell may have gaps between its marks, so its centre is a mean and needn't be a level. Weight in a distant band can pull a mark far out, and the centre too.", "The U lowers the filled states of the shell that it acts on and raises the empty ones, so these figures depend on its size.", "The shares of the highest filled and the lowest empty state are means over any states that are degenerate with them. Those within 0.3 eV can differ, since a flatter band nearby can outweigh that state.", "The rest of the states lies in shells that aren't named, such as most elements' outer s, or in no orbital, as between the atoms. Most metals' empty p shells aren't projected on, so their neighbours' counts and shares take in part of that weight.", "The remaining notes are on the crystal's structure and ground state.", "r²SCAN+U can choose the wrong magnetic order, or give one to a crystal that really has none.", "A U can give moments to a compound with one d electron that really has none, as it does the metal SrVO₃, and VO₂, whose ions really pair.", "With a U, an order of the d orbitals can distort a crystal far more than it really does."], "caution": "The crystal's structure or ground state is in some doubt; see the notes after the results.", "values": {"filled_shells": {"Ti 3d": {"electrons_per_atom": 2.0, "centre_eV": -4.72, "lower_mark_eV": -7.0, "upper_mark_eV": -0.2}, "O 2p": {"electrons_per_atom": 4.9, "centre_eV": -5.12, "lower_mark_eV": -6.9, "upper_mark_eV": -3.4}}, "shares_within_0.3_eV_of_the_valence_band_top_percent": {"Ti 3d": 87, "O 2p": 11, "the rest": 2}, "shares_within_0.3_eV_of_the_conduction_band_bottom_percent": {"Ti 3d": 91, "O 2p": 7, "the rest": 2}, "shares_of_the_highest_filled_state_percent": {"Ti 3d": 87, "O 2p": 12, "the rest": 1}, "shares_of_the_lowest_empty_state_percent": {"Ti 3d": 91, "O 2p": 7, "the rest": 2}}, "structure": {"cell": {"a": 5.651, "b": 6.948, "c": 7.138, "alpha": 63.92, "beta": 71.25, "gamma": 75.47}, "sites": [["Ti", "1a", 0, 0, 0], ["Ti", "1a", 0.0019, 0.9982, 0.5052], ["Ti", "1a", 0.4323, 0.7323, 0.3201], ["Ti", "1a", 0.4498, 0.7482, 0.8139], ["Ti", "1a", 0.5157, 0.2787, 0.6556], ["Ti", "1a", 0.5365, 0.2651, 0.1543], ["Ti", "1a", 0.8978, 0.4734, 0.6713], ["Ti", "1a", 0.9143, 0.467, 0.1715], ["O", "1a", 0.0903, 0.701, 0.4903], ["O", "1a", 0.1259, 0.8873, 0.7602], ["O", "1a", 0.176, 0.2583, 0.7915], ["O", "1a", 0.2561, 0.4642, 0.0498], ["O", "1a", 0.3323, 0.8284, 0.0657], ["O", "1a", 0.3738, 0.0242, 0.3201], ["O", "1a", 0.5115, 0.4273, 0.3369], ["O", "1a", 0.5412, 0.5962, 0.6147], ["O", "1a", 0.6303, 0.9782, 0.6531], ["O", "1a", 0.6876, 0.2038, 0.8976], ["O", "1a", 0.7431, 0.5399, 0.9384], ["O", "1a", 0.802, 0.7434, 0.1792], ["O", "1a", 0.8828, 0.1532, 0.2176], ["O", "1a", 0.9146, 0.3208, 0.4752]], "relaxed_in": "r²SCAN+U (U = 1.4 eV on Ti)", "starting_structure": "a measured one from the Crystallography Open Database"}, "ground_state": {"method": "r²SCAN+U", "program": "our DFT code", "energy_above_hull_meV_per_atom": 0, "magnetic_order": "antiferromagnetic"}, "notes_on_the_results": {"notes": ["The remaining notes are on the crystal's structure and ground state.", "The crystal's relaxation began in space group P-1 with 22 atoms in the primitive cell, and didn't keep that symmetry.", "Learned potentials relaxed some other structures of this formula and put them higher, and DFT didn't calculate them, so one may still be lower.", "The electrons with a U may settle in several states, and this is the lowest that a search found in this cell."]}, "run_times": {"this_property": ["Our DFT code, r²SCAN+U single point with density of states (44 atoms, 75 k-points, 486-point k-mesh for the density of states, spin-polarised): 14 min on 16 vCPUs (AMD EPYC)."]}}